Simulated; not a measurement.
{"formula": "AgSn2TeS3", "space_group": "R-3m", "property": "Mössbauer parameters", "of": {"nucleus": "119Sn"}, "method": {"name": "r²SCAN+rVV10", "program": "dft", "known_error": "In our tests its isomer shifts missed 27 measured ones by 0.12 mm/s on average, and its splittings were typically a quarter off, and too large for tin(II)."}, "notes": ["The parameters are for atoms at rest. Velocities are for the γ ray of 23.87 keV. The splitting has the sign of eQVzz, for the excited level's tabulated quadrupole moment Q of −132 mb (Stone, IAEA, INDC(NDS)-0833, 2021). A site's number counts its element's sites in the structure's order.", "The isomer shift is against CaSnO₃ or SnO₂, from the density at the nucleus by a straight line that is fitted to the measured shifts of 27 sites. How well it ranks similar crystals hasn't been tested.", "Spin–orbit coupling is left out, which can move the gradients at and beside Sn and Te. In our tests it moved some heavy elements' by next to nothing, and Bi's in Bi₂Se₃ by over half.", "The remaining notes are on the crystal's structure and ground state.", "r²SCAN+rVV10 puts Cu's and Ag's filled d levels too high, so such a compound's gap is typically 0.6 to 1.1 eV too narrow, and can close."], "structure": {"cell": {"a": 7.841, "c": 20.267}, "sites": [["Ag", "6c", 0, 0, 0.4261], ["Sn", "3a", 0, 0, 0], ["Sn", "9d", 0.5, 0, 0.5], ["Te", "6c", 0, 0, 0.2597], ["S", "18h", 0.153, 0.847, 0.0982]], "relaxed_in": "r²SCAN+rVV10", "starting_structure": "a calculated one from the Alexandria database"}, "values": {"sites": {"Sn1": {"isomer_shift_mm_per_s": 4.12, "quadrupole_splitting_mm_per_s": 0.39, "Vzz_1e21_V_per_m2": -4.72, "asymmetry": 0, "Vzz_axis": "along c"}, "Sn2": {"isomer_shift_mm_per_s": 1.36, "quadrupole_splitting_mm_per_s": 0.05, "Vzz_1e21_V_per_m2": -0.53, "asymmetry": 0.43, "Vzz_axis": "at 45° to its shortest bond (to S)"}}, "mean_isomer_shift_mm_per_s": 2.05}, "ground_state": {"method": "r²SCAN+rVV10", "program": "dft", "energy_above_hull_meV_per_atom": 60, "magnetic_order": "none"}, "notes_on_the_results": {"notes": ["By Löwdin's projections, Sn1's valence shell holds 1.95 s and 1.56 p electrons, of which the p orbital along the axis of Vzz holds 0.55 electrons, and the two across it 0.50 each on average; Sn2's valence shell holds 1.26 s and 2.07 p electrons, of which the p orbital along the axis of Vzz holds 0.67 electrons, and the two across it 0.70 each on average. These counts move charge from anions to cations, so they compare only between sites with like neighbours, and to about 0.03 electron. In our tests an imbalance of under 0.2 electron followed the gradient poorly. In a few test crystals an s electron was worth about +3.6 mm/s of shift, and a p electron −0.4."]}, "run_times": {"this_property": ["r²SCAN+rVV10 single point with electric field gradients (14 atoms, 5×5×5 k-mesh): 26 s on 4 vCPUs (AMD EPYC).", "r²SCAN+rVV10 single point (14 atoms, 5×5×5 k-mesh): 33 s on 4 vCPUs (AMD EPYC).", "Together these used 3.9 vCPU-minutes."]}}